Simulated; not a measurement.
{"formula": "CsPr(SO4)2", "space_group": "Pnna", "property": "lattice thermal conductivity", "of": {"temperature_K": 300}, "method": {"name": "the phonons' Boltzmann equation with three-phonon, four-phonon and isotope scattering, and wave-like tunnelling between branches, on forces from r²SCAN", "program": "Our DFT code, phono3py 4.13 and FourPhonon 1.3, with our own scripts for the force constants", "known_error": "In our test of r²SCAN near 300 K on 44 crystals that are bonded in three dimensions, it lay typically 13% above single crystals' measured values and 50% above polycrystals', and one in ten was off by a factor of 2."}, "notes": ["The conductivity is a mean over directions, for the perfect lattice as it is at 0 K, whether or not that survives to this temperature.", "The force constants were fitted to the forces in 36 randomly displaced supercells, with Born charges found by perturbation theory in our DFT code with r²SCAN.", "The strongest bonds set the cubic forces' share, which says little of a loosely held atom.", "The carriers' medians are weighted by the heat that each mode carries, and that of the free path needn't be the product of the other two. These medians follow whichever modes still carry the heat, so more scattering can raise them.", "The carriers' speed along a direction is only its part that way, and the figures that name no direction are of the mean.", "Branches are counted from the lowest at each wavevector.", "The phonons' mesh has 105 wavevectors, and a listed mode's share of the heat is that of all its equivalent wavevectors together. The modes nearest Γ also stand for the longer waves that the mesh misses, so their shares, and those of the lowest frequencies, depend on the mesh.", "Tunnelling between branches is in the conductivity, and is left out of the shares of the heat and of the medians.", "The 4f levels of Pr, which scatter phonons and hold heat in a real crystal, are left out.", "An element's sites are numbered in the order in which the structure lists them.", "Wavevectors q are in the reciprocal axes of the conventional cell.", "Our tests of these vibrations against measurement had no crystal with a partly filled 4f shell in the core.", "The remaining notes are on the crystal's structure and ground state.", "Pr is calculated as trivalent, with its 4f electrons held in the core, so their moment and levels are left out. Its PAW file is pslibrary's, regenerated with an added f projector that was set by agreement with VASP.", "Pr's filled 4f level can really lie above the anions' bands, and narrow the gap greatly.", "The gap in r²SCAN is usually too narrow, unless a real 4f level lies inside it."], "values": {"conductivity_W_per_m_K": 0.9, "conductivity_by_axis_W_per_m_K": {"a": 0.96, "b": 0.49, "c": 1.2}, "isotopically_pure_conductivity_W_per_m_K": 0.9, "conductivity_in_100_nm_grains_W_per_m_K": 0.82, "conductivity_by_axis_within_one_100_nm_grain_W_per_m_K": {"a": 0.9, "b": 0.44, "c": 1.1}, "frequency_below_which_heat_is_carried_in_100_nm_grains_cm-1": {"50%": 44, "90%": 164}, "percent_of_heat_by_the_lowest_three_branches_in_100_nm_grains": 40, "lattice_thermal_diffusivity_mm2_per_s": 0.51, "isochoric_heat_capacity_MJ_per_m3_K": 1.78, "heat_carriers": {"median_free_path_nm": 8.9, "median_speed_km_per_s": 1.6, "median_lifetime_ps": 5.3, "percent_of_heat_capacity_that_carries_half_the_heat": 1.2}, "heat_carriers_along_the_best_direction": {"median_speed_km_per_s": 1.5, "median_lifetime_ps": 5.4, "percent_of_heat_capacity_that_carries_half_the_heat": 0.63}, "heat_carriers_along_the_worst_direction": {"median_speed_km_per_s": 1.4, "median_lifetime_ps": 6.5, "percent_of_heat_capacity_that_carries_half_the_heat": 0.33}, "frequency_below_which_heat_is_carried_cm-1": {"50%": 41, "90%": 151}, "percent_of_heat_by_frequency_cm-1": {"0 to 25": 24, "25 to 50": 45, "50 to 75": 12, "75 to 100": 4, "100 to 125": 2, "125 to 150": 3, "150 to 175": 2, "175 to 200": 2, "200 to 225": 1, "225 to 250": 1, "over 250": 4}, "percent_of_heat_by_branch": {"1": 13, "2": 20, "3": 10, "4": 6, "5": 4, "6": 2, "7 to 144": 45}, "modes_that_carry_the_most_heat": [{"branch": 7, "at": "q = (1/5, 1/3, 1/7)", "equivalent_wavevectors": 8, "frequency_cm-1": 49, "speed_km_per_s": 2.9, "lifetime_ps": 5.3, "percent_of_heat": 4.2}, {"branch": 2, "at": "q = (0, 0, 1/7)", "equivalent_wavevectors": 2, "frequency_cm-1": 23, "speed_km_per_s": 2.6, "lifetime_ps": 15, "percent_of_heat": 3.5}, {"branch": 3, "at": "q = (0, 1/3, 0)", "equivalent_wavevectors": 2, "frequency_cm-1": 21, "speed_km_per_s": 2.6, "lifetime_ps": 14, "percent_of_heat": 3.1}, {"branch": 7, "at": "q = (0, 1/3, 1/7)", "equivalent_wavevectors": 4, "frequency_cm-1": 41, "speed_km_per_s": 3.0, "lifetime_ps": 5.7, "percent_of_heat": 2.8}, {"branch": 7, "at": "q = (1/5, 0, 1/7)", "equivalent_wavevectors": 4, "frequency_cm-1": 45, "speed_km_per_s": 3.1, "lifetime_ps": 5.4, "percent_of_heat": 2.8}, {"branch": 2, "at": "q = (0, 1/3, 1/7)", "equivalent_wavevectors": 4, "frequency_cm-1": 27, "speed_km_per_s": 2.3, "lifetime_ps": 8.7, "percent_of_heat": 2.6}, {"branch": 5, "at": "q = (1/5, 1/3, 0)", "equivalent_wavevectors": 4, "frequency_cm-1": 33, "speed_km_per_s": 2.9, "lifetime_ps": 5.7, "percent_of_heat": 2.4}, {"branch": 4, "at": "q = (0, 0, 1/7)", "equivalent_wavevectors": 2, "frequency_cm-1": 35, "speed_km_per_s": 3.5, "lifetime_ps": 5.9, "percent_of_heat": 2.4}], "heat_capacity_weighted_anharmonic_linewidth_percent_of_frequency": 3.6, "cubic_forces_at_classical_thermal_displacements_percent_of_harmonic": 14, "four_phonon_percent_of_heat_carrying_phonons_scattering": 15, "tunnelling_percent_of_conductivity": 27}, "structure": {"cell": {"a": 9.636, "b": 14.142, "c": 5.493}, "sites": [["Cs", "4d", 0.0771, 0.25, 0.25], ["Pr", "4c", 0.25, 0, 0.6768], ["S", "8e", 0.0856, 0.5851, 0.2629], ["O", "8e", 0.0619, 0.1138, 0.776], ["O", "8e", 0.0956, 0.0166, 0.3033], ["O", "8e", 0.1523, 0.6025, 0.5008], ["O", "8e", 0.1576, 0.6387, 0.0672]], "relaxed_in": "r²SCAN", "starting_structure": "a measured one from the Crystallography Open Database"}, "ground_state": {"method": "r²SCAN", "program": "our DFT code", "energy_above_hull_meV_per_atom": 0, "magnetic_order_without_4f_moments": "none"}, "notes_on_the_results": {"notes": ["The conductivity would be 16% higher without four-phonon scattering, and 1% lower in the relaxation-time approximation.", "Our own correction for the longest sound waves, which phono3py's mesh samples poorly, gives 11% of the conductivity.", "The grains' walls are taken to scatter every phonon. The conductivity in grains includes 0.24 W/(m K) of tunnelling, which was calculated again with the walls' scattering added to the modes' widths. The values by axis within one grain include tunnelling.", "Tunnelling isn't calculated again for the mean values without four-phonon scattering and with one isotope of each element, but is held at 0.24 W/(m K).", "By the fitted force constants, the lowest optical mode at Γ is 31 cm⁻¹, with 31% of its kinetic energy on Pr, 29% on Cs, 29% on O (10% on O2 and 10% on O1) and 12% on S; and the lowest mode of the waves that double the cell, at q = (0, 1/2, 0), is 20 cm⁻¹, moving the atoms mostly along c, with 32% of its kinetic energy on Pr, 29% on O, 25% on Cs and 14% on S. Under 40 cm⁻¹ the fit can be off by tens of cm⁻¹, and can hide a weak instability. A mode can be low because its atoms are heavy, so these shares needn't show which atom is held most loosely.", "A separate calculation of its harmonic spectrum, by frozen waves, found no imaginary mode at its own wavevectors."]}, "run_times": {"this_property": ["Drawing of randomly displaced supercells: 5 s on 4 vCPUs (AMD EPYC).", "Our DFT code, r²SCAN single point, 40 runs: from 15 s (144 atoms, 2 k-points) to 74 s (240 atoms, 2 k-points) on 16 vCPUs, summing to 20 min.", "Our DFT code, r²SCAN DFPT permittivity and Born charges with their ground state (48 atoms, 16 k-points): 5.6 min on 16 vCPUs (AMD EPYC).", "phono3py and FourPhonon, phonon Boltzmann transport with three-phonon scattering and randomly sampled four-phonon processes, after a fit of force constants to given forces (48 atoms, 105 three-phonon q-points): 12 min on 16 vCPUs (Intel Xeon).", "Together these used 10 vCPU-hours."]}}